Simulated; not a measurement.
{"formula": "Pb(N3)Br", "space_group": "Pnma", "property": "relaxed structure and formation energy", "method": {"name": "r²SCAN", "program": "dft", "known_error": "On compounds other than oxides and halides in our tests, it missed measured formation enthalpies by 0.06 eV per atom and volumes by 1.6% on average. Its competing phases and elements may have used any of our builds. Put on one zero, their energies agreed within 0.13 meV per atom in nine of ten, but about one magnetic run in fifty ended in another state."}, "notes": ["A learned potential took the relaxation's first steps, and DFT finished it. No distortion of lower symmetry was looked for, except any that an order of spins or orbitals brings, so the crystal may be unstable against one.", "The values with spin–orbit coupling rest on a further run, with no atom moved. All the others leave it out. In our tests on four compounds of Pb, formation energies lay 0.12 eV per atom below measured enthalpies on average without the coupling, and 0.03 below with it.", "The hull is built from a list of measured and predicted phases of these elements, in the same method. Most of those were relaxed by a learned potential and then loosely by DFT, which in a few left the potential's cell as it was.", "Without spin–orbit coupling, which lowers free atoms of Tl, Pb, Bi and Po, the cohesive energy is too high.", "A label such as N1 counts that element's sites, in the structure's order.", "The formation energy is relative to fcc Pb, N₂ molecules and solid Br₂.", "Our list of phases has no other structure of this formula, so none was compared.", "r²SCAN makes azides too stable beside N₂. In our tests without dispersion, 11 metal azides all came out below their measured formation enthalpies (Gray and Waddington, 1956, Proc. R. Soc. Lond. A 235, 106), by 0.5 to 1.1 eV for each N₃ group. So an azide can seem stable though the real one would release energy by giving off N₂.", "Without spin–orbit coupling, the gap in r²SCAN of a halide of Tl or Pb is typically about 10% too narrow.", "With spin–orbit coupling a gap in r²SCAN is usually too narrow, so it needn't be nearer the real one than the gap without."], "values": {"formation_energy_eV_per_atom": -0.027, "energy_above_hull_meV_per_atom": 303, "cohesive_energy_eV_per_atom": 3.73, "band_gap_eV": 2.99, "gap_is_direct": false, "least_direct_gap_eV": 3.25, "density_g_per_cm3": 5.73, "volume_Å3_per_atom": 19.08, "magnetic_order": "none", "formation_energy_with_spin_orbit_eV_per_atom": 0.035, "band_gap_with_spin_orbit_eV": 2.46, "least_direct_gap_with_spin_orbit_eV": 2.75, "dimensions_of_bonding": 3, "is_polar": false, "nearest_neighbours_Å": {"N–N": 1.15, "Pb–N": 2.65, "Pb–Br": 3.01}, "neighbours": {"Pb": "5 N (1 at 2.65, 2 at 2.84 and 2 at 2.87 Å) and 3 Br (2 at 3.01 and 1 at 3.36 Å) [1 more N at 3.27 Å]", "N1": "1 N at 1.19 Å and 3 Pb (1 at 2.65 and 2 at 2.84 Å)", "N2": "2 N at 1.15 and 1.19 Å (179° apart)", "N3": "1 N at 1.15 Å and 2 Pb at 2.87 Å", "Br": "3 Pb (2 at 3.01 and 1 at 3.36 Å)"}, "lowest_mixture_of_other_formulas": [{"formula": "N2", "space_group": "Pa-3", "share_of_atoms": 0.6, "formation_energy_eV_per_atom": -0.016, "structure_is_from": "the Materials Project"}, {"formula": "PbBr2", "space_group": "C2/c", "share_of_atoms": 0.3, "formation_energy_eV_per_atom": -1.07, "structure_is_from": "our own calculations"}, {"formula": "Pb", "share_of_atoms": 0.1}], "energy_above_that_mixture_meV_per_atom": 303}, "structure": {"cell": {"a": 7.947, "b": 4.262, "c": 11.264}, "sites": [["Pb", "4c", 0.2279, 0.25, 0.0686], ["N", "4c", 0.0019, 0.25, 0.8954], ["N", "4c", 0.0698, 0.25, 0.8009], ["N", "4c", 0.138, 0.25, 0.7104], ["Br", "4c", 0.1485, 0.25, 0.4018]], "relaxed_in": "r²SCAN", "before_relaxation": {"source": "a calculated one from the Open Quantum Materials Database", "space_group": "Pnma", "cell": {"a": 7.893, "b": 4.216, "c": 11.165}, "sites": [["Pb", "4c", 0.234, 0.25, 0.0708], ["N", "4c", 0.01, 0.25, 0.8905], ["N", "4c", 0.079, 0.25, 0.795], ["N", "4c", 0.1498, 0.25, 0.7025], ["Br", "4c", 0.14, 0.25, 0.3979]]}}, "notes_on_the_results": {"notes": ["Through its 5 N and 3 Br, Pb shares faces with 2 Pb, and edges with 4 Pb.", "The PbBr₂ in the mixture lies 8 meV per atom below a measured form, which is in space group Pnma (COD 9009196).", "No moments survive from a start with parallel spins.", "The band gap is indirect, from the zone-boundary point k = (0, 0.5, 0) to a point near k = (0, 0.13, 0). The least direct gap lies at a point near k = (0, 0.44, 0). Here k is in the reciprocal axes of the conventional cell."]}, "run_times": {"relaxation_and_ground_state": ["r²SCAN single point, 2 runs (20 atoms): 7 s (16 k-points) and 20 s (30 k-points, spin-polarised) on 4 vCPUs (AMD EPYC).", "r²SCAN relaxation, 2 runs (20 atoms): 10 s (120 k-points, 2 steps) and 16 s (30 k-points, 9 steps) on 16 vCPUs (AMD EPYC).", "r²SCAN single point with band energies, 2 runs (20 atoms, 30 k-points): 9 s (bands at 30 k-points) and 10 s (bands at 67 k-points) on 16 vCPUs (AMD EPYC).", "r²SCAN+SOC single point with band energies, 2 runs (20 atoms, 16 k-points): 12 s (bands at 15 k-points) and 13 s (with a search for the band edges over many further k-points) on 16 vCPUs (AMD EPYC).", "Together these used 20 vCPU-minutes."]}}